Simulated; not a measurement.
{"formula": "C28H36O2S4Si2", "space_group": "P-1", "property": "relaxed structure and formation energy", "method": {"name": "r²SCAN+rVV10", "program": "dft", "known_error": "On molecular and organic crystals with hydrogen in our tests, none with a Hubbard U, it put 14 formation energies 0.1 eV per atom below their measured enthalpies, and made volumes 5% too small, on average. Its competing phases and elements may have used any of our builds. Put on one zero, their energies agreed within 0.13 meV per atom in nine of ten, but about one magnetic run in fifty ended in another state."}, "notes": ["The hull is built from a list of measured and predicted phases of these elements, in the same method. Most of those were relaxed by a learned potential and then loosely by DFT, which in a few left the potential's cell as it was.", "The formation energy leaves out zero-point energy, which matters with so much hydrogen.", "The cohesive energy is relative to free atoms, and not to free molecules.", "An organic compound can lie far above the hull and still keep, since its bonds change only over high barriers.", "The groups are judged by their atoms' distances, and leave out bonds to metals.", "A label such as H1 counts that element's sites, in the structure's order.", "Our list of phases has no other structure of this formula, so none was compared."], "caution": "Some of these results are doubtful; see the notes after them.", "values": {"formation_energy_eV_per_atom": -0.122, "energy_above_hull_meV_per_atom": 198, "cohesive_energy_eV_per_atom": 4.67, "band_gap_eV": 0.38, "gap_is_direct": true, "least_direct_gap_eV": 0.38, "density_g_per_cm3": 1.38, "volume_Å3_per_atom": 9.82, "magnetic_order": "none", "covalent_groups_of_non_metals_per_formula_unit": {"C28H36O2S4Si2": 1}, "dimensions_of_bonding": 0, "is_polar": false, "nearest_neighbours_Å": {"H–C": 1.08, "C–O": 1.21, "C–C": 1.38, "C–S": 1.72, "Si–C": 1.87}, "neighbours": {"H1, H2, H3, H4, H5, H6, H7, H8, H9, H10, H11, H12, H13, H14, H15, H16, H17 and H18": "1 C at 1.08 to 1.10 Å", "Si": "4 C (3 at 1.87 and 1 at 1.91 Å) [SiC₄ tetrahedron]", "C1": "3 C (1 at 1.40, 1 at 1.41 and 1 at 1.48 Å)", "C2 and C4": "3 H at 1.09 Å and 1 Si at 1.87 Å", "C3, C10 and C12": "3 H at 1.09 to 1.10 Å and 1 C at 1.53 Å", "C5": "1 O at 1.21 Å, 1 C at 1.48 Å (O–C–C 130°) and 1 S at 1.81 Å", "C6, C9 and C13": "1 H at 1.08 Å and 2 C at 1.38 to 1.41 Å (C–C–C 113 to 115°)", "C7": "1 C at 1.39 Å, 1 S at 1.72 Å and 1 Si at 1.87 Å", "C8": "3 C at 1.53 Å and 1 Si at 1.91 Å", "C11 and C14": "2 C at 1.38 to 1.42 Å (127 to 128° apart) and 1 S at 1.73 to 1.75 Å", "O": "1 C at 1.21 Å", "S1 and S2": "2 C at 1.72 to 1.81 Å (91 to 93° apart)"}, "lowest_mixture_of_other_formulas": [{"formula": "CH4", "space_group": "I-43m", "share_of_atoms": 0.625, "formation_energy_eV_per_atom": -0.258, "structure_is_from": "the Materials Project"}, {"formula": "C", "share_of_atoms": 0.264}, {"formula": "SiO2", "space_group": "P3_221", "share_of_atoms": 0.042, "formation_energy_eV_per_atom": -3.055, "structure_is_from": "the Materials Project"}, {"formula": "SiS2", "space_group": "P2_1/c", "share_of_atoms": 0.042, "formation_energy_eV_per_atom": -0.753, "structure_is_from": "the Materials Project"}, {"formula": "S", "share_of_atoms": 0.028}], "energy_above_that_mixture_meV_per_atom": 198}, "structure": {"cell": {"a": 6.325, "b": 7.013, "c": 16.486, "alpha": 82.7, "beta": 85.4, "gamma": 77.36}, "sites": [["H", "2i", -0.0332, 0.1483, 0.1465], ["H", "2i", -0.0259, 0.6021, 0.0576], ["H", "2i", 0.0087, 0.8405, 0.0185], ["H", "2i", 0.0417, 0.5225, 0.7295], ["H", "2i", 0.2488, 0.8964, 0.7844], ["H", "2i", 0.2334, 0.9619, 0.885], ["H", "2i", 0.2071, 0.4371, 0.8133], ["H", "2i", 0.1937, 0.2526, 0.5226], ["H", "2i", 0.2028, 0.6324, -0.0074], ["H", "2i", 0.2034, 0.5398, 0.3647], ["H", "2i", 0.2748, 0.3353, 0.7196], ["H", "2i", 0.2378, 0.3874, 0.1561], ["H", "2i", 0.3088, 0.9824, 0.0706], ["H", "2i", 0.4666, 0.4352, 0.0951], ["H", "2i", 0.4356, 0.4821, 0.1987], ["H", "2i", 0.4955, 0.7752, 0.039], ["H", "2i", 0.4975, 0.6238, 0.4488], ["H", "2i", 0.4907, 0.8338, 0.1405], ["Si", "2i", 0.0265, 0.7956, 0.2024], ["C", "2i", 0.0867, 0.9751, 0.5258], ["C", "2i", 0.1374, 0.9563, 0.8335], ["C", "2i", 0.094, 0.6938, 0.0425], ["C", "2i", 0.1401, 0.3912, 0.7617], ["C", "2i", 0.1487, 0.7729, 0.5679], ["C", "2i", 0.219, 0.0982, 0.5452], ["C", "2i", 0.1881, 0.8193, 0.2896], ["C", "2i", 0.2253, 0.6989, 0.1161], ["C", "2i", 0.262, 0.6751, 0.3526], ["C", "2i", 0.3475, 0.4895, 0.1435], ["C", "2i", 0.3805, 0.0079, 0.5972], ["C", "2i", 0.3885, 0.8306, 0.0905], ["C", "2i", 0.4177, 0.7201, 0.3987], ["C", "2i", 0.4646, 0.9033, 0.3727], ["O", "2i", 0.0696, 0.6316, 0.5655], ["S", "2i", 0.3084, 0.0162, 0.2913], ["S", "2i", 0.3797, 0.7605, 0.628]], "relaxed_in": "r²SCAN+rVV10", "before_relaxation": {"source": "a measured one from the Crystallography Open Database", "space_group": "P-1", "cell": {"a": 6.472, "b": 7.017, "c": 16.835, "alpha": 82.7, "beta": 84.68, "gamma": 78.4}, "sites": [["H", "2i", 0.0043, 0.1295, 0.1499], ["H", "2i", 0.0143, 0.585, 0.0661], ["H", "2i", 0.0211, 0.8071, 0.0316], ["H", "2i", 0.0369, 0.502, 0.7342], ["H", "2i", 0.1809, 0.9007, 0.7826], ["H", "2i", 0.1884, 0.9637, 0.8702], ["H", "2i", 0.1936, 0.4071, 0.8029], ["H", "2i", 0.1964, 0.2346, 0.5262], ["H", "2i", 0.204, 0.6338, 0.0039], ["H", "2i", 0.2243, 0.5527, 0.3627], ["H", "2i", 0.2265, 0.3233, 0.7176], ["H", "2i", 0.2696, 0.4104, 0.1695], ["H", "2i", 0.3101, 0.9705, 0.0774], ["H", "2i", 0.4435, 0.4429, 0.0977], ["H", "2i", 0.4634, 0.5094, 0.1836], ["H", "2i", 0.464, 0.7951, 0.0371], ["H", "2i", 0.4865, 0.6294, 0.4407], ["H", "2i", 0.4924, 0.8309, 0.1271], ["Si", "2i", 0.0535, 0.795, 0.2046], ["C", "2i", 0.0835, 0.9782, 0.5242], ["C", "2i", 0.0956, 0.9553, 0.8285], ["C", "2i", 0.107, 0.6792, 0.0488], ["C", "2i", 0.1214, 0.3799, 0.7582], ["C", "2i", 0.1488, 0.7747, 0.5657], ["C", "2i", 0.2144, 0.0994, 0.5454], ["C", "2i", 0.2158, 0.8136, 0.2885], ["C", "2i", 0.2352, 0.6979, 0.1192], ["C", "2i", 0.2782, 0.6704, 0.3518], ["C", "2i", 0.3643, 0.4974, 0.1447], ["C", "2i", 0.3671, 0.0109, 0.5948], ["C", "2i", 0.3895, 0.8362, 0.0873], ["C", "2i", 0.4261, 0.7162, 0.3972], ["C", "2i", 0.4806, 0.9031, 0.3738], ["O", "2i", 0.0652, 0.6276, 0.5643], ["S", "2i", 0.3391, 0.0115, 0.2919], ["S", "2i", 0.3642, 0.7629, 0.6251]]}}, "measured": ["Measured at 103 K: a = 6.472 Å, b = 7.017 Å, c = 16.835 Å, α = 82.70°, β = 84.68° and γ = 78.40° (Chem.Commun., 2013; COD 7109572). The relaxed volume is 4.6% smaller. In the measured cell, the relaxed fractional coordinates put every atom but H within 0.30 Å of its measured place, and every H within 0.44 Å. A measured place of H is often rough, above all where it was found with X-rays, which hardly see H and put it too near the atom that it is bonded to."], "notes_on_the_results": {"notes": ["DFT reaches this structure both by itself and after a learned potential has taken the relaxation's first steps. No distortion of lower symmetry was looked for, except any that an order of spins or orbitals brings, so the crystal may be unstable against one.", "With a gap as narrow as this crystal's, r²SCAN+rVV10 can put the wrong valley lowest, as it does in Ge.", "The strongest bonds, judged by their lengths, form separate H₃₆Si₂C₂₈O₂S₄ groups, and the shortest contact between those is H–H at 2.22 Å. Between atoms other than H it is C–C at 3.17 Å.", "The formation energy is relative to H₂ molecules, diamond Si, graphite, O₂ molecules and orthorhombic S₈.", "The SiS₂ in the mixture lies 7 meV per atom below a measured form, which is in space group Ibam (COD 1010272).", "No moments survive from a start with parallel spins.", "The band gap is direct, at Γ.", "In r²SCAN+rVV10, a gap as narrow as this crystal's is often half the real one, or less."]}, "run_times": {"relaxation_and_ground_state": ["The learned potential PET-MAD, first guess at the structure, which DFT may not use (72 atoms): 34 s on 4 vCPUs (Intel Xeon).", "r²SCAN+rVV10 single point, 4 runs (72 atoms): from 8 s (18 k-points, light settings) to 17 s (16 k-points, spin-polarised) on 16 vCPUs (AMD EPYC), summing to 54 s.", "r²SCAN+rVV10 relaxation, 4 runs (72 atoms): from 23 s (16 k-points, 9 steps) to 49 s (32 k-points, 13 steps) on 16 vCPUs, summing to 2.5 min.", "r²SCAN+rVV10 single point with band energies, 2 runs (72 atoms, 40 k-points): 17 s (bands at 23 k-points) and 32 s (bands at 130 k-points) on 16 vCPUs (AMD EPYC).", "Together these used 70 vCPU-minutes."]}}